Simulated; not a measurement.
{"title": "On fluorinated wurtzite ZnO(10-10), with 11.9 F per nm², one Zn atom takes 2 dmae in exchange for the surface's halide", "sort": "ligand exchange", "process": "A model of a step in thermal atomic layer etching. Materials and reagents are varied systematically, so this pair needn't be a known or workable etch.", "surface": "fluorinated wurtzite ZnO(10-10), with 11.9 F per nm². The reacting atom is one of the top Zn atoms, chosen for its bonds to F. It starts with 4 F and 1 O as neighbours, of which no F is terminal.", "notation": "Each energy is that of its equation's right side less the left, so it's negative where energy is released. What isn't in square brackets is a gas. dmae is 2-dimethylaminoethoxide.", "series": [{"series": "On fluorides and fluorinated surfaces, a metal atom takes 2 dmae in exchange for the surface's halide", "what_changes": "the surface", "here": "fluorinated wurtzite ZnO(10-10), with 11.9 F per nm²"}, {"series": "On fluorinated wurtzite ZnO(10-10), with 11.9 F per nm², one Zn atom takes 2 of an anionic ligand in exchange for the surface's halide", "what_changes": "the ligand", "here": "dmae"}, {"series": "On fluorinated wurtzite ZnO(10-10), with 11.9 F per nm², one Zn atom takes one dmae after another", "what_changes": "their number", "here": 2}, {"series": "On fluorides and fluorinated surfaces, a metal atom takes as many dmae as its valence", "what_changes": "the surface", "here": "fluorinated wurtzite ZnO(10-10), with 11.9 F per nm²"}], "method": {"slab": "The slab was cut from the bulk crystal, with 4 bilayers, of which the lowest 2 are held. Some of the top layer's O were each exchanged for two F, at places that were sought with the learned potential PET-MAD and ranked in r²SCAN+rVV10. That layer is an oxyfluoride, with about a quarter of the F below the surface. Its back has the same ending, which is held too. For this record DFT relaxed all but the 72 held atoms of the slab's 144 (Zn₆₄O₄₈F₃₂), in a periodic cell of 12.23 by 12.23 Å at 116° (1.34 nm²) that is 32.5 Å high.", "dft": "Plane-wave PAW DFT in our DFT code, with a cutoff of 570 eV (around which the plane waves fade out), the Γ point alone, Gaussian smearing of 0.02 eV and a dipole correction. Each gas is one molecule in a box, at the same cutoff. Structures were converged on r²SCAN+rVV10's own forces, to 0.03 eV/Å unless a doubt says otherwise, by our optimiser, in which a learned potential only chooses the next point. Each energy is then a single point with a search for lower electronic states, magnetic ones included. The values in HSE06-D3(BJ), rev-vdW-DF2, RPBE and ωB97M-V are such single points on r²SCAN+rVV10's structures, and not those methods' own minima or saddles. RPBE has no dispersion term, so can put a state that dispersion binds, as it does a large adsorbed molecule, far too high.", "search": "Each changed surface was searched with the potential PET-MAD-S 1.6, learned from r²SCAN without spin, with D3(BJ) added, in 144 to 624 relaxations from random starts, short hot dynamics, ligands placed anew and hops of anions. Only forms in which every ligand is whole and bonded to the reacting atom, and no other metal atom has moved by over 1.6 Å, were counted. Those counts include a deeper search, from new starts and with more moves of anions, for the surface with 2 dmae on its Zn atom and 2 F fewer and the surface without its Zn atom and 2 F. The vacancy was also searched without the limit on moves, which gained 0.1 eV at most. More starts were then made from these states' forms and their relatives' (with other ligands, or more or fewer, on this slab or a like one), and most were first relaxed and ranked with a second learned potential. Such a start led DFT to the given form of [the surface with 1 dmae on its Zn atom and 1 F fewer] and [the surface with 2 dmae on its Zn atom and 2 F fewer]. This record's counts and times leave out that ranking, and the starts that weren't kept. Molecules' shapes and spins were searched with the learned potential OrbMol-v2. DFT relaxed the lowest one or few of each, and its own lowest is given. A lower form may exist."}, "known_errors": ["This sort missed our check against the temperatures at which chlorosilanes and TiCl₄ begin to etch fluoride powders, which tests only an order. Over 17 cases, the energy of an atom's whole removal from one flat face in r²SCAN+rVV10 put 28 of 38 like pairs (74%) in the measured order, where the mark was 75% and chance gives 50%. Those cases rest on seven slabs, and no other ligand or sort of surface was tested.", "A search with twice the effort and another seed led DFT to a form of one of the changed surfaces over 0.1 eV lower in 11 of 46 repeated cases (by up to 1.33 eV). Those repeats were made without any deeper search. On halides, slabs with 1.5 to 2.1 times the atoms changed 12 cases' energies by 0.076 eV on average (2.1% of their mean size), and by at most 0.22. VASP, on the same structures and where it found the same total moments, changed 26 cases' energies by 0.035 eV on average (1.3% of their mean size), and by at most 0.18. A finer k-mesh changed 24 cases' energies by 0.007 eV on average (0.2% of their mean size), and by at most 0.08.", "With two or more ligands on the atom, one search alone can miss a far lower form. ", "Molecules and crystals passed our check of the changes between like cases, against measured or tabulated enthalpies, which include the vibrations that these energies lack. r²SCAN+rVV10's mean errors, with their shares of the enthalpies' mean size, were 0.17 eV (5%) for 19 sublimations of halides, 0.10 eV (9%) for 13 gaseous dimers and adducts, 0.31 eV (33%) for 9 gas reactions that each exchange two to four F for Cl (half of it from InF₃ alone) and 0.33 eV (35%) for 4 reactions that form gaseous acetylacetonates. In the first two groups its values mostly lie above the enthalpies. On r²SCAN+rVV10's structures the four shares were 4, 8, 50 and 52% in HSE06-D3(BJ); 11, 10, 39 and 46% in rev-vdW-DF2; 43, 42, 41 and 53% in RPBE; 4, 5, 35 and 24% in ωB97M-V.", "Energies are electronic ones, extrapolated to no smearing, with no zero-point, thermal or entropy terms and no spin–orbit coupling. They hold for this slab and coverage, and the slab's size wasn't varied for this case.", "These are differences between minima. No barrier was calculated, nor any decomposition of the ligands, and each gas is the one written molecule, though some would condense or form larger ones."], "doubts": ["Some of these results are doubtful; see the notes after them."], "values": [{"quantity": "energy to take up the last ligand from its acid", "definition": "[the surface with 1 dmae on its Zn atom and 1 F fewer] + Hdmae → [the surface with 2 dmae on its Zn atom and 2 F fewer] + HF", "eV": {"r²SCAN+rVV10": -0.34, "HSE06-D3(BJ)": -0.23, "rev-vdW-DF2": -0.1, "ωB97M-V": -0.34}}, {"quantity": "energy for the atom to leave with its ligands", "definition": "[the surface with 2 dmae on its Zn atom and 2 F fewer] → [the surface without its Zn atom and 2 F] + Zn(dmae)₂", "eV": {"r²SCAN+rVV10": 3.95, "HSE06-D3(BJ)": 3.51, "rev-vdW-DF2": 3.03, "ωB97M-V": 3.94}}, {"quantity": "energy for the atom to leave as its plain halide", "definition": "[the starting surface] → [the surface without its Zn atom and 2 F] + ZnF₂", "eV": {"r²SCAN+rVV10": 2.76, "HSE06-D3(BJ)": 2.6, "rev-vdW-DF2": 2.21, "ωB97M-V": 2.68}}, {"quantity": "energy of the whole removal from this site", "definition": "[the starting surface] + 2 Hdmae → [the surface without its Zn atom and 2 F] + Zn(dmae)₂ + 2 HF", "eV": {"r²SCAN+rVV10": 2.32, "HSE06-D3(BJ)": 2.26, "rev-vdW-DF2": 1.96, "RPBE": 1.74, "ωB97M-V": 2.32}, "agreement": "The 4 methods with dispersion agree on the sign, and span 0.36 eV, or 16% of r²SCAN+rVV10's value. RPBE, without dispersion, has the same sign as r²SCAN+rVV10."}], "notes": ["With 1 dmae, 1 of the surface's own O has changed site. That state's energy includes this, on which the methods can differ much.", "With 1 dmae, the Zn atom has moved 4.4 Å from its site, and is already partly removed.", "With 2 dmae, 1 of the surface's own O has changed site. That state's energy includes this, on which the methods can differ much.", "With 2 dmae, the Zn atom has moved 4.5 Å from its site, and is already partly removed.", "Around the vacancy, 1 of the surface's own O has changed site. That state's energy includes this, on which the methods can differ much."], "states": {"about": "All of these are r²SCAN+rVV10's, unless a key names another method. An atom's number is its place in the cell, and a bonded neighbour is any atom within about 1.3 times the sum of the covalent radii. A slab's gap and edges are those of the whole thin slab at its k-points, surface states and underside included, so they aren't the material's own. Where a molecule has no bound empty level, its LUMO is a state of its box. The dipole is the whole cell's, and is positive where its positive end is on top. Numbers differ from state to state. Positions are those of the reacting atom, its ligands and their bonded neighbours, or of the atoms around a vacancy, with the vacuum along +z.", "each": [{"state": "the starting surface", "formula": "Zn₆₄O₄₈F₃₂", "bonded_neighbours_Å": {"Zn131": "F139 1.92, F144 1.94, F122 2.08, F107 2.23, O117 2.01"}, "bonds_that_tie_it_to_the_surface_Å": {"Zn131": [1.92, 1.94, 2.01, 2.08, 2.23]}, "bader_charges_e": {"Zn131": 1.46}, "gap_eV": {"r²SCAN+rVV10": 1.79, "HSE06-D3(BJ)": 3.08}, "band_edges_from_the_vacuum_eV": {"r²SCAN+rVV10": {"highest_filled": -7.93, "lowest_empty": -6.14}, "HSE06-D3(BJ)": {"highest_filled": -8.88, "lowest_empty": -5.8}}, "dipole_e_Å": -0.04, "positions_Å": "F107 -1.09 4.79 15.83; O117 0.61 7.13 16.27; F122 1.87 4.48 16.88; Zn131 0.19 5.58 17.47; F139 -0.90 4.21 18.26; F144 0.99 6.71 18.82"}, {"state": "the surface with 1 dmae on its Zn atom and 1 F fewer", "formula": "Zn₆₄C₄H₁₀NO₄₉F₃₁", "other_starts_relaxed_by_dft_lie_higher_by_eV": [0.31, 0.32, 0.34, 0.53], "bonded_neighbours_Å": {"Zn131": "O126 1.89, O144 2.08, F143 1.96, N147 1.99"}, "bonds_that_tie_it_to_the_surface_Å": {"Zn131": [1.89, 1.96]}, "ligands'_bonds_to_metal_atoms_Å": ["dmae: O144–Zn130 2.03, O144–Zn131 2.08, O144–Zn133 2.26, N147–Zn131 1.99"], "rise_from_its_starting_place_Å": 1.25, "bader_charges_e": {"Zn131": 1.29, "O144": -1.2, "N147": -1.07, "sum over the ligands": -0.46}, "gap_eV": {"r²SCAN+rVV10": 1.83, "HSE06-D3(BJ)": 3.12}, "dipole_e_Å": 1.62}, {"state": "the surface with 2 dmae on its Zn atom and 2 F fewer", "formula": "Zn₆₄C₈H₂₀N₂O₅₀F₃₀", "other_starts_relaxed_by_dft_lie_higher_by_eV": [0.29, 0.43, 0.58, 0.64], "bonded_neighbours_Å": {"Zn131": "F142 1.95, O126 1.98, O143 2.02, N162 2.05"}, "bonds_that_tie_it_to_the_surface_Å": {"Zn131": [1.95, 1.98]}, "ligands'_bonds_to_metal_atoms_Å": ["dmae: O143–Zn131 2.02, O143–Zn134 2.05, N146–Zn129 2.12", "dmae: O159–Zn130 1.95, O159–Zn133 2.06, N162–Zn131 2.05"], "rise_from_its_starting_place_Å": 1.46, "bader_charges_e": {"Zn131": 1.33, "O143": -1.22, "N146": -1.05, "O159": -1.22, "N162": -1.06, "sum over the ligands": -1.04}, "gap_eV": {"r²SCAN+rVV10": 1.79, "HSE06-D3(BJ)": 3.12}, "band_edges_from_the_vacuum_eV": {"r²SCAN+rVV10": {"highest_filled": -5.39, "lowest_empty": -3.6}, "HSE06-D3(BJ)": {"highest_filled": -6.32, "lowest_empty": -3.2}}, "dipole_e_Å": 1.84, "positions_Å": "O126 -0.64 9.91 17.03; Zn129 -4.54 8.40 17.52; Zn130 3.47 11.08 17.32; Zn131 -0.11 9.85 18.93; Zn133 2.18 8.41 17.51; Zn134 -2.41 10.66 17.53; F142 0.66 8.06 18.76; O143 -2.09 9.75 19.33; C144 -2.60 8.53 19.81; C145 -4.01 8.62 20.37; N146 -5.00 9.19 19.42; C147 -6.35 8.74 19.83; C148 -5.01 10.67 19.53; H149 -1.97 8.14 20.63; H150 -2.58 7.75 19.04; H151 -4.03 9.23 21.29; H152 -4.33 7.61 20.62; H153 -7.09 9.15 19.14; H154 -6.56 9.10 20.84; H155 -6.41 7.66 19.80; H156 -5.26 10.95 20.56; H157 -4.03 11.09 19.30; H158 -5.76 11.09 18.87; O159 2.48 10.08 18.68; C160 2.76 10.24 20.05; C161 1.85 11.29 20.63; N162 0.42 10.88 20.62; C163 -0.42 12.07 20.87; C164 0.17 9.90 21.70; H165 3.78 10.58 20.21; H166 2.64 9.27 20.57; H167 2.13 11.55 21.66; H168 1.94 12.19 20.02; H169 -0.21 12.46 21.87; H170 -0.21 12.84 20.13; H171 -1.47 11.79 20.79; H172 -0.90 9.69 21.72; H173 0.48 10.31 22.66; H174 0.71 8.97 21.51"}, {"state": "Hdmae", "formula": "C₄H₁₁NO", "bonded_neighbours_Å": {"H1": "O2 0.97"}, "bader_charges_e": {"H1": 0.57, "O2": -1.14, "N5": -1.05}}, {"state": "HF", "formula": "HF", "bonded_neighbours_Å": {"H1": "F2 0.92"}, "bader_charges_e": {"H1": 0.72, "F2": -0.72}}, {"state": "the surface without its Zn atom and 2 F", "formula": "Zn₆₃O₄₈F₃₀", "other_starts_relaxed_by_dft_lie_higher_by_eV": [0.12, 0.54, 0.57], "bonded_neighbours_Å": {"F141": "Zn113 2.04, Zn101 2.05, Zn132 2.16", "F122": "Zn110 1.92, Zn115 1.98", "Zn113": "O126 1.84, O97 1.94, F124 1.99, F141 2.04", "Zn112": "O127 1.84, O95 1.94, F124 1.99, F106 2.04", "Zn101": "O99 1.93, O79 1.94, O76 1.96, F141 2.05", "Zn135": "O128 1.86, O120 1.96, F139 1.93, F106 2.23", "Zn91": "O78 1.94, O96 1.94, O76 1.95, F106 2.04", "O117": "Zn90 1.93, Zn109 1.94, Zn132 1.97, Zn130 2.05"}, "gap_eV": {"r²SCAN+rVV10": 1.8, "HSE06-D3(BJ)": 3.09}, "dipole_e_Å": 0.03, "positions_Å": "Zn91 -0.54 4.08 14.19; Zn101 1.22 6.85 14.25; Zn112 -2.98 5.39 16.13; Zn113 -1.09 8.41 16.19; O117 2.30 10.07 16.04; F122 2.46 4.15 17.10; Zn135 -1.55 2.36 17.23; F141 0.70 7.43 16.14"}, {"state": "Zn(dmae)₂", "formula": "ZnC₈H₂₀N₂O₂", "bonded_neighbours_Å": {"Zn1": "O2 1.86, O18 1.86, N5 2.16, N21 2.16"}, "bader_charges_e": {"Zn1": 1.23, "O2": -1.2, "N5": -1.08, "O18": -1.2, "N21": -1.08}, "homo_lumo_gap_eV": {"r²SCAN+rVV10": 4.56, "HSE06-D3(BJ)": 5.09}, "positions_Å": "Zn1 10.07 10.15 9.51; O2 11.20 10.72 10.88; C3 10.55 11.54 11.78; C4 9.09 11.10 11.99; N5 8.43 10.91 10.69; C6 7.25 10.06 10.78; C7 8.08 12.18 10.05; H8 10.56 12.60 11.47; H9 11.04 11.51 12.77; H10 8.53 11.82 12.61; H11 9.09 10.13 12.50; H12 6.87 9.87 9.77; H13 7.51 9.11 11.24; H14 6.45 10.52 11.37; H15 7.74 11.98 9.03; H16 7.30 12.71 10.61; H17 8.97 12.82 9.99; O18 9.45 10.16 7.76; C19 9.82 9.02 7.07; C20 9.83 7.78 7.98; N21 10.57 8.07 9.22; C22 10.22 7.16 10.31; C23 12.02 8.07 9.01; H24 10.82 9.13 6.60; H25 9.13 8.81 6.25; H26 10.24 6.90 7.47; H27 8.80 7.56 8.27; H28 10.72 7.49 11.22; H29 9.14 7.18 10.47; H30 10.52 6.13 10.09; H31 12.51 8.43 9.92; H32 12.39 7.06 8.77; H33 12.28 8.74 8.20"}, {"state": "ZnF₂", "formula": "ZnF₂", "bonded_neighbours_Å": {"Zn1": "F3 1.71, F2 1.71"}, "bader_charges_e": {"Zn1": 1.36, "F3": -0.68}}]}, "notes_on_the_results": {"doubts": ["In the surface with 2 dmae on its Zn atom and 2 F fewer the ligands come within 2.2 Å of their periodic images, so its energy is that of a crowded layer."]}, "run_times": ["r²SCAN+rVV10 relaxation in our DFT code, with the learned potential PET-MAD choosing the steps, 18 runs (141 to 174 atoms): 41 to 210 s each on 16 vCPUs (AMD EPYC, AMD EPYC 9755, Intel Xeon, Intel Xeon 6975P-C).", "r²SCAN+rVV10 single point in our DFT code, with a search for lower electronic states, 18 runs (141 to 174 atoms): 67 to 247 s each on 16 vCPUs (AMD EPYC, AMD EPYC 9755, Intel Xeon, Intel Xeon 6975P-C).", "search for low forms with the learned potential PET-MAD and D3(BJ), 8 runs (141 to 174 atoms): 1,635 to 4,819 s each on 16 vCPUs (AMD EPYC).", "search for low forms with the learned potential PET-MAD and D3(BJ) (144 atoms): 1,918 s on 32 vCPUs (AMD EPYC).", "rev-vdW-DF2 single point in our DFT code, with a search for lower electronic states, 5 runs (141 to 174 atoms): 48 to 148 s each on 16 vCPUs (AMD EPYC, AMD EPYC 9755, Intel Xeon 6975P-C).", "RPBE single point in our DFT code, with a search for lower electronic states, 5 runs (141 to 174 atoms): 33 to 147 s each on 16 vCPUs (AMD EPYC, AMD EPYC 9755, AMD EPYC 9R45).", "HSE06-D3(BJ) single point in our DFT code, with a search for lower electronic states (144 atoms): 15 s on one H200.", "ωB97M-V single point in our DFT code, with a search for lower electronic states (144 atoms): 29 s on one H200.", "HSE06-D3(BJ) single point in our DFT code, with a search for lower electronic states, 2 runs (159 to 174 atoms): 20 to 21 s each on one H100.", "ωB97M-V single point in our DFT code, with a search for lower electronic states, 2 runs (159 to 174 atoms): 39 s each on one H100.", "search for a molecule's low forms with the learned potential OrbMol-v2, 4 runs (2 to 33 atoms): 10 to 119 s each on 8 vCPUs (AMD EPYC).", "r²SCAN+rVV10 relaxation of a molecule in our DFT code, with the learned potential OrbMol-v2 choosing the steps, 4 runs (2 to 33 atoms): 12 to 78 s each on 16 vCPUs (AMD EPYC).", "r²SCAN+rVV10 single point of a molecule in our DFT code, with a search for lower electronic states, 3 runs (2 to 17 atoms): 30 to 51 s each on 8 vCPUs (AMD EPYC).", "rev-vdW-DF2 single point of a molecule in our DFT code, with a search for lower electronic states, 3 runs (2 to 17 atoms): 16 to 31 s each on 8 vCPUs (AMD EPYC).", "RPBE single point of a molecule in our DFT code, with a search for lower electronic states, 3 runs (2 to 17 atoms): 9 to 18 s each on 8 vCPUs (AMD EPYC).", "HSE06-D3(BJ) single point of a molecule in our DFT code, with a search for lower electronic states (17 atoms): 17 s on one H200.", "ωB97M-V single point of a molecule in our DFT code, with a search for lower electronic states (17 atoms): 19 s on one H200.", "HSE06-D3(BJ) single point of a molecule in our DFT code, with a search for lower electronic states, 2 runs (2 to 3 atoms): 19 to 22 s each on 8 vCPUs (AMD EPYC).", "ωB97M-V single point of a molecule in our DFT code, with a search for lower electronic states, 2 runs (2 to 3 atoms): 60 to 66 s each on 8 vCPUs (AMD EPYC).", "HSE06-D3(BJ) single point in our DFT code, with a search for lower electronic states, 2 runs (141 atoms): 345 to 509 s each on 16 vCPUs (AMD EPYC, Intel Xeon).", "ωB97M-V single point in our DFT code, with a search for lower electronic states, 2 runs (141 atoms): 937 to 1,202 s each on 16 vCPUs (AMD EPYC).", "r²SCAN+rVV10 single point of a molecule in our DFT code, with a search for lower electronic states (33 atoms): 47 s on 16 vCPUs (AMD EPYC).", "rev-vdW-DF2 single point of a molecule in our DFT code, with a search for lower electronic states (33 atoms): 30 s on 16 vCPUs (AMD EPYC).", "RPBE single point of a molecule in our DFT code, with a search for lower electronic states (33 atoms): 23 s on 16 vCPUs (AMD EPYC).", "HSE06-D3(BJ) single point of a molecule in our DFT code, with a search for lower electronic states (33 atoms): 108 s on 16 vCPUs (AMD EPYC).", "ωB97M-V single point of a molecule in our DFT code, with a search for lower electronic states (33 atoms): 164 s on 16 vCPUs (AMD EPYC)."]}